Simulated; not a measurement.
{"formula": "Ni2ZnP2", "space_group": "C2/m", "property": "plasma frequency and Fermi velocity", "method": {"name": "r²SCAN", "program": "The DFT code and BoltzTraP2 26.3.1", "known_error": "In our tests on 28 metals, its plasma frequencies missed the measured ones by 13% in the median and were mostly too high, most of all in the magnets Fe and FeSn, at 1.7 and 2.6 times the measured."}, "notes": ["BoltzTraP2 interpolated the bands from 927 irreducible k-points. The sums over the Fermi surface are at 300 K, without spin–orbit coupling. The plasma frequency is Drude's, unscreened. All electrons are taken to have one mean free path λ, which isn't calculated. Correlations that make electrons heavier are left out."], "structure": {"cell": {"a": 5.095, "b": 6.08, "c": 4.473, "beta": 110.75}, "sites": [["Ni", "4g", 0, 0.2057, 0], ["Zn", "2c", 0, 0, 0.5], ["P", "4i", 0.3864, 0, 0.2379]], "relaxed_in": "r²SCAN", "starting_structure": "a calculated one from the Alexandria database"}, "values": {"plasma_frequency_eV": 4.97, "rms_fermi_velocity_1e5_m_per_s": 5.44, "resistivity_times_mean_free_path_1e-16_ohm_m2": 11.5, "lowest_plasma_frequency_eV": 4.13, "highest_plasma_frequency_eV": 5.39, "resistivity_times_mean_free_path_along_best_axis_1e-16_ohm_m2": 9.56, "resistivity_times_mean_free_path_along_worst_axis_1e-16_ohm_m2": 15.6}, "ground_state": {"method": "r²SCAN", "program": "dft", "energy_above_hull_meV_per_atom": 99, "magnetic_order": "none"}, "notes_on_the_results": {"notes": ["The plasma frequency is 5.39 eV at 10° from [101], 5.29 along b and 4.13 at 2° from [10−1], with a root mean square of 4.97. On their own k-mesh, these sums have 0.41 states per eV and atom at the Fermi level.", "The resistivity times λ is 9.56 × 10⁻¹⁶ Ω m² at 11° from [101], 11.0 along b and 15.6 at 3° from [10−1], with a harmonic mean of 11.5."]}, "run_times": {"this_property": ["r²SCAN single point with band energies, 2 runs (5 atoms, 700 k-points): 15 s (bands at 327 k-points) and 15 s (bands at 320 k-points) on 4 vCPUs (AMD EPYC).", "r²SCAN single point with band energies (5 atoms, 700 k-points, bands at 927 k-points): 9 s on 16 vCPUs (AMD EPYC).", "BoltzTraP2, band interpolation and Boltzmann transport, 2 runs (5 atoms, 2 bands): 6 s (327 irreducible k-points) and 8 s (927 irreducible k-points) on 4 vCPUs (AMD EPYC).", "Together these used 5.3 vCPU-minutes."]}}